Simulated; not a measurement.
{"material": "amorphous Ge₃₅Te₆₅", "nominal_atomic_percent": {"Ge": 35.0, "Te": 65.0}, "how_its_cells_were_made": "A learned potential (a NEP) cooled 6 melts of about 100 atoms (starting temperature 1200 K) at 0.7 to 6.3 K/ps, under 0.3 GPa, and another, PET-MAD, annealed them. VASP, in r²SCAN+rVV10 without spin, then relaxed each glass's atoms and volume at 0 K. The melts were cooled under a load, which was chosen to bring six trial glasses near their measured densities. So fast a quench leaves more disorder than a real glass has, and the composition may really crystallise or unmix.", "cells": 6, "density": {"method": "The volume that VASP's r²SCAN+rVV10 gave after the learned potential's quench.", "known_error": "It was about 4% under the measured density in 32 chalcogenide glasses and films.", "g_per_cm3": 5.44}, "thermal_conductivity": {"method": "Calculated by the harmonic theory of Allen and Feldman, in r²SCAN+rVV10 without spin, by our plane-wave PAW DFT code. That relaxed each cell's atoms again at its volume, to 0.003 eV/Å, and found its force constants by perturbation theory, at 300 eV and Γ. They were interpolated to 4×4×4 wavevectors. The long-ranged forces of the Born charges are left out in every cell, and the levels there are smeared by 0.05 eV. A mode's diffusivity sums its couplings to the others by the heat flux, and we gave that sum's delta function a Gaussian's standard deviation of 0.29 meV, which is four spacings of the lower half of the modes. The modes have Bose–Einstein statistics, and the structure is frozen at every temperature. Anharmonicity, the long free paths of sound waves, any electrons' heat and a film's interfaces are left out.", "known_error": "It usually reads low, and it failed its check on changes. For about 35 chalcogenide glasses and films at room temperature, it gave a median of about 0.75 of the measured value, and 0.6 to 1.15 for eight in ten. Most bulk selenides read about 0.7, as did Ge₂Sb₂Te₅, the best-measured film, while one laboratory's films and two Te-rich glasses mostly read high. It followed the changes among bulk Ge–Ga–Se glasses, but among like tellurides it did worse than assuming none. Other temperatures are unchecked, and many such glasses soften or crystallise below 600 K.", "numerical_tests": "In tests on about ten chalcogenide cells, another k-point moved the value at 300 K by up to 4%, and the recommended 500 eV by about 1% at most. Leaving out the Born charges' forces lowered it by 2 to 6%. VASP's force constants, with our own sum, gave 7% more in one cell. Twice the atoms moved GeSe₂'s by −1 ± 3%.", "cautions": ["Some of these results are doubtful; see the notes after them."], "at_300_k_w_per_m_k": 0.141, "its_standard_error_over_the_cells": 0.006, "by_cell_at_300_k_w_per_m_k": {"1": 0.132, "2": 0.173, "3": 0.134, "4": 0.135, "5": 0.139, "6": 0.136}, "thermal_diffusivity_at_300_k_mm2_per_s": 0.116, "by_temperature_w_per_m_k": {"100 K": 0.133, "150 K": 0.138, "200 K": 0.14, "250 K": 0.141, "300 K": 0.141, "400 K": 0.142, "500 K": 0.142, "600 K": 0.142}, "notes_on_the_results": {"cautions": ["In cell 4, some interpolated modes away from Γ are imaginary, and are left out.", "Cell 3: Its response to a field was very uneven, or off by over 10% by the program's estimate, so it was run again without the field.", "Cell 6: Its response to a field was very uneven, or off by over 10% by the program's estimate, so it was run again without the field."]}}, "minimum_thermal_conductivity": {"method": "Cahill and Pohl's formula, for comparison, with the speeds of sound from Voigt's averages of VASP's r²SCAN+rVV10 elastic constants. For those a learned potential proposed how the ions follow a strain.", "known_error": "It reads high. For about 35 chalcogenides, the value at 300 K was a median 1.3 times the measured one, and 1.1 to 2.1 for eight in ten. Such cells' Young's moduli average about 14% under the measured ones, so the speeds are probably a little low.", "longitudinal_and_transverse_speeds_km_per_s": [2.4, 1.32], "at_300_k_w_per_m_k": 0.27, "at_high_temperature_w_per_m_k": 0.27}, "thermodynamics": {"method": "Our harmonic sums over the same r²SCAN+rVV10 modes of our DFT code, at constant volume.", "known_error": "They weren't checked against measurements. They leave out anharmonicity, expansion, the glass transition and the configurational entropy.", "heat_capacity_j_per_g_k": {"100 K": 0.183, "150 K": 0.205, "200 K": 0.215, "250 K": 0.22, "300 K": 0.223, "400 K": 0.226, "500 K": 0.228, "600 K": 0.228}, "vibrational_entropy_at_300_k_j_per_k_and_mole_of_atoms": 46.9, "zero_point_energy_mev_per_atom": 20.2}, "vibrations": {"method": "Our sums over the same harmonic r²SCAN+rVV10 modes and Allen–Feldman diffusivities of our DFT code, with the cells pooled. A participation ratio is 1 where all atoms share a mode's energy equally.", "known_error": "They weren't checked against measurements. In four cells of various glasses, VASP's wavenumbers agreed within about 5 cm⁻¹ (root mean square). So small a cell describes the lowest band poorly, and overstates a localised mode's participation ratio.", "columns": ["per cent of the modes", "their mean diffusivity in mm²/s", "per cent of the conductivity at 300 K", "their mean participation ratio at Γ"], "by_wavenumber_per_cm": {"0 to 20": [2.6, 0.508, 11.5, 0.37], "20 to 40": [10.9, 0.28, 27.0, 0.46], "40 to 60": [15.6, 0.194, 26.7, 0.46], "60 to 80": [15.9, 0.137, 19.2, 0.46], "80 to 100": [10.1, 0.082, 7.3, 0.34], "100 to 120": [5.9, 0.043, 2.2, 0.2], "120 to 140": [7.1, 0.031, 1.9, 0.17], "140 to 160": [6.0, 0.02, 1.0, 0.12], "160 to 180": [6.6, 0.017, 0.9, 0.1], "180 to 200": [5.7, 0.014, 0.7, 0.09], "200 to 220": [6.3, 0.018, 0.9, 0.1], "220 to 240": [5.5, 0.012, 0.5, 0.07], "240 to 260": [1.6, 0.005, 0.1, 0.04], "260 to 280": [0.2, 0.001, 0.0, 0.03], "280 to 300": [0.1, 0.0, 0.0, 0.02]}}, "notes_on_the_results": {"remarks": ["2 of the 6 melts showed Bragg peaks at first, and ended amorphous only when cooled again, faster."]}, "run_times": ["r²SCAN+rVV10 relaxation, perturbation theory and Allen–Feldman sums in our DFT code, 6 runs (100 atoms): 982 to 3,862 s each on 16 vCPUs (AMD EPYC).", "r²SCAN+rVV10 relaxation, perturbation theory with a field and Allen–Feldman sums in our DFT code, 2 runs (100 atoms): 3,020 to 3,084 s each on 16 vCPUs (AMD EPYC)."]}